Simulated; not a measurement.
{"formula": "Y3MgC", "space_group": "Pm-3m", "property": "relaxed structure and formation energy", "method": {"name": "r²SCAN", "program": "dft", "known_error": "On alloys and other crystals with few anions or none in our tests, it missed measured formation enthalpies by 0.05 eV per atom and volumes by 1.5% on average. Its competing phases and elements may have used any of our builds. Put on one zero, their energies agreed within 0.13 meV per atom in nine of ten, but about one magnetic run in fifty ended in another state."}, "notes": ["A learned potential took the relaxation's first steps, and DFT finished it. No distortion of lower symmetry was looked for, except any that an order of spins or orbitals brings, so the crystal may be unstable against one.", "The hull is built from a list of measured and predicted phases of these elements, in the same method. Most of those were relaxed by a learned potential and then loosely by DFT, which in a few left the potential's cell as it was.", "In our tests the cohesive energies of 22 transition metals missed by 0.4 eV per atom on average, and a compound carries its elements' errors in proportion.", "The states at the Fermi level are averaged over about 0.1 eV.", "The formation energy is relative to hcp Y (ferromagnetic in r²SCAN, unlike the real metal; the moments lower that metal by about 40 meV per Y atom), hcp Mg and graphite.", "Our list of phases has no other structure of this formula, so none was compared.", "r²SCAN can give a metal moments that are too large, or that the real one lacks, and can choose the wrong order."], "values": {"formation_energy_eV_per_atom": -0.303, "energy_above_hull_meV_per_atom": 0, "cohesive_energy_eV_per_atom": 4.64, "band_gap_eV": 0.0, "states_at_fermi_level_per_eV_per_atom": 0.41, "unenhanced_sommerfeld_coefficient_mJ_per_K2_per_mol_of_atoms": 0.96, "density_g_per_cm3": 4.05, "volume_Å3_per_atom": 24.85, "magnetic_order": "ferromagnetic", "kind_of_order_is_decided_in_this_method": true, "net_moment_μB_per_formula_unit": 1.09, "dimensions_of_bonding": 3, "is_polar": false, "nearest_neighbours_Å": {"Y–C": 2.49, "Y–Mg": 3.53}, "neighbours": {"Y": "2 C at 2.49 Å (180° apart), 8 Y at 3.53 Å and 4 Mg at 3.53 Å", "Mg": "12 Y at 3.53 Å [cuboctahedron]", "C": "6 Y at 2.49 Å [CY₆ octahedron]"}, "lowest_mixture_of_other_formulas": [{"formula": "Y4Mg2C", "space_group": "Cmmm", "share_of_atoms": 0.7, "formation_energy_eV_per_atom": -0.251, "structure_is_from": "OQMD"}, {"formula": "Y2C", "space_group": "R-3m", "share_of_atoms": 0.3, "formation_energy_eV_per_atom": -0.418, "structure_is_from": "the Materials Project"}], "energy_above_that_mixture_meV_per_atom": -2}, "structure": {"cell": {"a": 4.99}, "sites": [["Y", "3c", 0, 0.5, 0.5], ["Mg", "1a", 0, 0, 0], ["C", "1b", 0.5, 0.5, 0.5]], "relaxed_in": "r²SCAN", "before_relaxation": {"source": "a calculated one, made by putting other elements into a structure from the Materials Project or the Crystallography Open Database and relaxing it with the learned potential PET-OMat", "space_group": "Pm-3m", "cell": {"a": 4.98}, "sites": [["Y", "3c", 0, 0.5, 0.5], ["Mg", "1a", 0, 0, 0], ["C", "1b", 0.5, 0.5, 0.5]]}}, "notes_on_the_results": {"notes": ["The relaxed crystal is itself among the listed phases, one from Alexandria."]}, "run_times": {"relaxation_and_ground_state": ["The learned potential PET-MAD, first guess at the structure, which DFT may not use (5 atoms): 14 s on 4 vCPUs (AMD EPYC).", "r²SCAN single point, 10 runs: from 3 s (5 atoms, 5×5×5 k-mesh, spin-polarised) to 23 s (10 atoms, 250 k-points, spin-polarised, light settings) on 4 vCPUs (AMD EPYC), summing to 1.7 min.", "r²SCAN single point (20 atoms, 128 k-points, spin-polarised, light settings): 27 s on 16 vCPUs (AMD EPYC).", "r²SCAN relaxation (5 atoms, 500 k-points, spin-polarised, 4 steps): 15 s on 4 vCPUs (AMD EPYC).", "r²SCAN single point with band energies (5 atoms, 686 k-points, bands at 100 k-points, spin-polarised): 19 s on 4 vCPUs (AMD EPYC).", "Together these used 17 vCPU-minutes."]}}